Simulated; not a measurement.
{"material": "amorphous Mg₀.₈Al₀.₂O₁.₁ on Ge", "family": "amorphous insulators on silicon, germanium and other cubic channels", "design": {"channel": "Ge", "host": "Mg", "guest": "Al", "share": 0.2, "nitrogen": 0}, "what": "one cell of amorphous Mg₀.₈Al₀.₂O₁.₁", "formula": "Al12Mg48O66", "method": "Quenched from the melt with the learned potential PET-MAD, which also gave the vibrations, and relaxed with its cell in r²SCAN (our DFT code). The gap with vibrations is from one snapshot, so its difference from the gap at rest is noisy. A gap is at Γ. It passes over one filled level for every 20 anions, and up to as many empty ones that are spread over fewer than ten atoms. The optical permittivity is from r²SCAN in VASP.", "check_against_measurements": {"summary": "This method failed its check, against internal photoemission from one group on 12 channels and photoemission from seven groups on silicon. Between channels, a change in the insulator's conduction edge over the channel's valence edge was 0.68 eV off (root mean square), where 0.5 was allowed and predicting no change gives 0.70. A change of insulator was 0.69 eV off for electrons, against 0.64, and 0.87 for holes, against 0.92. Without silica, both were about twice as far off as predicting no change. Against internal photoemission, the conduction edges of insulators other than silica lay 0.5 eV too low on silicon, on average, and 0.5 eV too high on germanium. Barriers for holes were 0.7 eV too high on average, and Al₂O₃'s and HfO₂'s on silicon 0.9 to 2.3 eV too high. Nine of the alloy channels weren't compared, SiGe among them. The channel's gap, which the barrier for electrons subtracts, is unchecked, as are the density, the permittivity and the bonds.", "properties": {}}, "caveats": ["By our own rule, a cell is partly crystallised if its cations' strongest Bragg peak is over half a perfect crystal's. Glassy ones have 0.15 to 0.4 of it, and some lie between.", "The hybrid's gaps of these glasses can miss those of real films by about 2 eV either way. Silica's is 9.9 eV against a measured 8.9 (Afanas'ev and Stesmans, 2000)."], "quench_ps": 14.4, "partly_crystallised": false, "density_g_cm3": 2.886, "optical_permittivity_zz": 2.816, "gap_ev": {"r2scan": 3.4, "hse06": 4.391, "dielectric_dependent_pbe0": 6.112, "dielectric_dependent_pbe0_with_vibrations": 6.123}, "cations": {"Al": {"anions_around": 4.167, "median_bond_angstrom": 1.769}, "Mg": {"anions_around": 4.604, "median_bond_angstrom": 2.023}}, "largest_force_left_ev_angstrom": 0.016, "structure_from_learned_potential": {"lattice_angstrom": [[11.379, 0.0, 0.0], [0.0, 11.379, 0.0], [0.0, 0.0, 11.379]], "sites_fractional": [["Al", 0.1134, 0.7087, 0.0203], ["Mg", 0.3534, 0.2133, 0.0294], ["O", 0.4033, 0.6987, 0.9114], ["O", 0.0932, 0.1566, 0.7595], ["Mg", 0.0292, 0.3052, 0.824], ["Al", 0.9344, 0.5831, 0.7064], ["O", 0.7396, 0.7978, 0.9531], ["Mg", 0.01, 0.6966, 0.4489], ["Mg", 0.0109, 0.2153, 0.4093], ["O", 0.4586, 0.8059, 0.3672], ["O", 0.6814, 0.1922, 0.9943], ["O", 0.1251, 0.8445, 0.6524], ["Mg", 0.6948, 0.8381, 0.1389], ["O", 0.0302, 0.9421, 0.8629], ["Al", 0.8272, 0.163, 0.9521], ["O", 0.9186, 0.7353, 0.7529], ["Al", 0.2948, 0.7722, 0.8349], ["O", 0.1484, 0.7183, 0.8627], ["Mg", 0.2166, 0.3205, 0.2827], ["Mg", 0.1717, 0.0404, 0.8646], ["O", 0.2732, 0.3376, 0.1258], ["O", 0.5645, 0.6961, 0.5662], ["Mg", 0.7924, 0.3008, 0.4075], ["O", 0.645, 0.2475, 0.3081], ["O", 0.5284, 0.75, 0.1141], ["O", 0.8688, 0.1476, 0.3381], ["O", 0.4622, 0.2788, 0.6025], ["Mg", 0.2105, 0.6763, 0.5789], ["Mg", 0.6444, 0.3056, 0.1299], ["Mg", 0.6623, 0.9621, 0.8341], ["Mg", 0.8176, 0.6089, 0.303], ["Mg", 0.5534, 0.7849, 0.9428], ["O", 0.7797, 0.5686, 0.6821], ["O", 0.7725, 0.7257, 0.4325], ["O", 0.418, 0.484, 0.7654], ["Al", 0.496, 0.7999, 0.6545], ["Mg", 0.707, 0.5825, 0.524], ["Mg", 0.588, 0.4161, 0.3552], ["O", 0.3165, 0.9521, 0.2606], ["Mg", 0.0537, 0.9643, 0.5433], ["Mg", 0.4774, 0.1991, 0.3006], ["O", 0.3238, 0.5724, 0.2328], ["Mg", 0.3673, 0.3214, 0.737], ["Mg", 0.3555, 0.6593, 0.3792], ["Mg", 0.3693, 0.672, 0.0911], ["O", 0.1206, 0.1262, 0.5073], ["O", 0.2213, 0.0982, 0.0186], ["Mg", 0.4658, 0.8777, 0.209], ["O", 0.4064, 0.095, 0.4166], ["Mg", 0.6493, 0.5561, 0.0926], ["O", 0.3337, 0.5634, 0.5195], ["Mg", 0.7331, 0.4664, 0.8726], ["O", 0.7174, 0.2463, 0.5598], ["Mg", 0.952, 0.0578, 0.2176], ["O", 0.9812, 0.6479, 0.2887], ["O", 0.6039, 0.9769, 0.2071], ["Mg", 0.9392, 0.4607, 0.0287], ["O", 0.7508, 0.4742, 0.3763], ["Mg", 0.2266, 0.082, 0.3672], ["O", 0.078, 0.9359, 0.2085], ["Al", 0.4559, 0.5498, 0.8954], ["O", 0.1866, 0.7014, 0.3995], ["O", 0.5783, 0.4621, 0.528], ["O", 0.936, 0.3258, 0.5136], ["Mg", 0.7264, 0.0768, 0.5923], ["Al", 0.3873, 0.937, 0.4213], ["O", 0.7709, 0.6696, 0.1471], ["Mg", 0.0981, 0.2051, 0.0825], ["Al", 0.8421, 0.6964, 0.0097], ["O", 0.8388, 0.9289, 0.1713], ["O", 0.689, 0.9694, 0.459], ["Mg", 0.3137, 0.3987, 0.4863], ["O", 0.0436, 0.6025, 0.5882], ["O", 0.6631, 0.356, 0.7576], ["O", 0.5916, 0.0824, 0.7233], ["O", 0.0672, 0.3474, 0.9834], ["O", 0.3096, 0.0977, 0.6784], ["O", 0.8882, 0.0013, 0.6126], ["O", 0.2361, 0.7831, 0.0756], ["O", 0.9421, 0.1277, 0.0534], ["O", 0.2387, 0.9343, 0.4711], ["O", 0.9772, 0.4347, 0.7291], ["Mg", 0.5764, 0.0733, 0.0687], ["Mg", 0.2812, 0.9245, 0.644], ["O", 0.8682, 0.5768, 0.9176], ["Mg", 0.4246, 0.0468, 0.8274], ["Mg", 0.8375, 0.8865, 0.4823], ["Mg", 0.9354, 0.0629, 0.7665], ["O", 0.1186, 0.1835, 0.2654], ["O", 0.3896, 0.3513, 0.3294], ["O", 0.3752, 0.5016, 0.0197], ["Mg", 0.7123, 0.0687, 0.314], ["Mg", 0.0678, 0.4273, 0.5565], ["O", 0.4222, 0.2197, 0.8708], ["O", 0.7651, 0.4159, 0.0511], ["O", 0.2974, 0.9254, 0.8295], ["O", 0.2188, 0.3324, 0.6279], ["O", 0.6059, 0.5768, 0.922], ["Mg", 0.4667, 0.5597, 0.6179], ["O", 0.5993, 0.8132, 0.7676], ["Mg", 0.7441, 0.711, 0.7848], ["Mg", 0.1405, 0.5733, 0.2798], ["Al", 0.0461, 0.813, 0.7803], ["Mg", 0.4612, 0.1083, 0.5867], ["O", 0.0982, 0.567, 0.0809], ["O", 0.8102, 0.0226, 0.8849], ["Mg", 0.9548, 0.812, 0.224], ["O", 0.5296, 0.9671, 0.9456], ["Mg", 0.8428, 0.3268, 0.6657], ["O", 0.1513, 0.4257, 0.3934], ["Mg", 0.6161, 0.8093, 0.441], ["Al", 0.185, 0.1812, 0.6365], ["Mg", 0.9125, 0.9406, 0.0007], ["Al", 0.6031, 0.3366, 0.6137], ["O", 0.8734, 0.2315, 0.8194], ["O", 0.485, 0.2014, 0.131], ["O", 0.5497, 0.4526, 0.1859], ["O", 0.3477, 0.7475, 0.6863], ["O", 0.4523, 0.9254, 0.5734], ["Al", 0.3936, 0.4383, 0.1803], ["O", 0.9737, 0.7731, 0.0407], ["Mg", 0.2198, 0.9525, 0.1167], ["O", 0.9924, 0.8645, 0.4172], ["Mg", 0.5966, 0.2217, 0.8407], ["Mg", 0.1612, 0.8567, 0.3376], ["Mg", 0.2026, 0.4493, 0.0195]]}, "structure_after_r2scan": {"lattice_angstrom": [[11.333, 0.03, 0.01], [0.03, 11.481, 0.013], [0.01, 0.013, 11.259]], "sites_fractional": [["Al", 0.1124, 0.7081, 0.0213], ["Mg", 0.3526, 0.213, 0.0298], ["O", 0.4024, 0.6986, 0.9117], ["O", 0.0919, 0.1542, 0.7592], ["Mg", 0.0291, 0.303, 0.8211], ["Al", 0.9325, 0.5837, 0.7131], ["O", 0.7391, 0.7988, 0.9535], ["Mg", 0.0109, 0.6981, 0.4527], ["Mg", 0.012, 0.2174, 0.4099], ["O", 0.4573, 0.8061, 0.3659], ["O", 0.6821, 0.1924, 0.9955], ["O", 0.1239, 0.8469, 0.652], ["Mg", 0.6949, 0.8383, 0.138], ["O", 0.0308, 0.9417, 0.8644], ["Al", 0.8274, 0.1622, 0.9521], ["O", 0.9158, 0.7386, 0.7488], ["Al", 0.2937, 0.7726, 0.8351], ["O", 0.1468, 0.7196, 0.8623], ["Mg", 0.218, 0.3206, 0.2834], ["Mg", 0.1724, 0.0392, 0.8628], ["O", 0.2734, 0.3388, 0.125], ["O", 0.5635, 0.6954, 0.5643], ["Mg", 0.7916, 0.2989, 0.4065], ["O", 0.6472, 0.2487, 0.3061], ["O", 0.5289, 0.7487, 0.1148], ["O", 0.8706, 0.1476, 0.3395], ["O", 0.4581, 0.2796, 0.6009], ["Mg", 0.2112, 0.6721, 0.5818], ["Mg", 0.6466, 0.3075, 0.1282], ["Mg", 0.663, 0.9606, 0.8348], ["Mg", 0.8205, 0.6084, 0.303], ["Mg", 0.552, 0.7851, 0.9426], ["O", 0.777, 0.5688, 0.6859], ["O", 0.7732, 0.7251, 0.4337], ["O", 0.4164, 0.4839, 0.7655], ["Al", 0.495, 0.7993, 0.6531], ["Mg", 0.7073, 0.5813, 0.5241], ["Mg", 0.5887, 0.4156, 0.3538], ["O", 0.3181, 0.9542, 0.2571], ["Mg", 0.0544, 0.9657, 0.541], ["Mg", 0.4801, 0.1996, 0.3016], ["O", 0.3247, 0.571, 0.235], ["Mg", 0.3657, 0.3232, 0.7397], ["Mg", 0.3574, 0.6584, 0.3814], ["Mg", 0.3696, 0.6707, 0.0929], ["O", 0.1218, 0.1269, 0.5061], ["O", 0.2216, 0.0982, 0.0175], ["Mg", 0.4652, 0.8779, 0.2054], ["O", 0.407, 0.0949, 0.4157], ["Mg", 0.651, 0.5565, 0.0913], ["O", 0.3335, 0.5603, 0.5212], ["Mg", 0.7333, 0.4706, 0.8658], ["O", 0.7138, 0.2448, 0.5587], ["Mg", 0.9552, 0.0595, 0.219], ["O", 0.9838, 0.6499, 0.2903], ["O", 0.6032, 0.9757, 0.2073], ["Mg", 0.9406, 0.4626, 0.0231], ["O", 0.752, 0.4743, 0.3748], ["Mg", 0.2264, 0.081, 0.3636], ["O", 0.0788, 0.9373, 0.2093], ["Al", 0.4553, 0.5516, 0.8948], ["O", 0.1881, 0.7017, 0.4029], ["O", 0.5784, 0.4615, 0.5278], ["O", 0.9344, 0.3257, 0.5144], ["Mg", 0.7259, 0.077, 0.5911], ["Al", 0.3881, 0.9382, 0.4192], ["O", 0.7715, 0.6696, 0.1469], ["Mg", 0.0984, 0.2061, 0.0808], ["Al", 0.8436, 0.6982, 0.0094], ["O", 0.8372, 0.9317, 0.1757], ["O", 0.69, 0.9673, 0.4588], ["Mg", 0.3159, 0.3966, 0.4896], ["O", 0.0434, 0.6016, 0.5929], ["O", 0.6612, 0.3554, 0.757], ["O", 0.5911, 0.0822, 0.7234], ["O", 0.069, 0.3474, 0.9804], ["O", 0.3087, 0.095, 0.6791], ["O", 0.8873, 0.0004, 0.6134], ["O", 0.2346, 0.7807, 0.0797], ["O", 0.9432, 0.1282, 0.0537], ["O", 0.2385, 0.9355, 0.4688], ["O", 0.9724, 0.4345, 0.7318], ["Mg", 0.5767, 0.0744, 0.07], ["Mg", 0.2811, 0.9233, 0.6425], ["O", 0.8711, 0.5817, 0.913], ["Mg", 0.425, 0.0466, 0.8276], ["Mg", 0.8373, 0.8832, 0.4881], ["Mg", 0.9355, 0.0619, 0.767], ["O", 0.1188, 0.1853, 0.2639], ["O", 0.391, 0.3513, 0.3299], ["O", 0.3758, 0.5021, 0.0198], ["Mg", 0.7176, 0.063, 0.3106], ["Mg", 0.0653, 0.4274, 0.5587], ["O", 0.4221, 0.2192, 0.8704], ["O", 0.7666, 0.4188, 0.0464], ["O", 0.2991, 0.9239, 0.8312], ["O", 0.2158, 0.3306, 0.6323], ["O", 0.6061, 0.5796, 0.919], ["Mg", 0.4677, 0.5597, 0.6187], ["O", 0.5987, 0.8142, 0.7663], ["Mg", 0.7424, 0.7121, 0.7851], ["Mg", 0.1419, 0.5724, 0.284], ["Al", 0.0436, 0.8143, 0.7797], ["Mg", 0.4599, 0.1087, 0.5865], ["O", 0.0969, 0.566, 0.0777], ["O", 0.8097, 0.0226, 0.8874], ["Mg", 0.9541, 0.815, 0.2295], ["O", 0.5295, 0.967, 0.9479], ["Mg", 0.8396, 0.3253, 0.6659], ["O", 0.1504, 0.4242, 0.3949], ["Mg", 0.6162, 0.8097, 0.4392], ["Al", 0.1853, 0.18, 0.6368], ["Mg", 0.9139, 0.9418, 0.0033], ["Al", 0.6, 0.3358, 0.6128], ["O", 0.8728, 0.2293, 0.8177], ["O", 0.4849, 0.2023, 0.1309], ["O", 0.5505, 0.453, 0.184], ["O", 0.3467, 0.7476, 0.6851], ["O", 0.4525, 0.925, 0.573], ["Al", 0.3941, 0.4384, 0.1799], ["O", 0.9734, 0.775, 0.043], ["Mg", 0.2192, 0.9515, 0.1137], ["O", 0.9914, 0.8638, 0.4171], ["Mg", 0.5972, 0.221, 0.8408], ["Mg", 0.1643, 0.8547, 0.3366], ["Mg", 0.2032, 0.4497, 0.0172]]}, "run_times": ["r²SCAN and HSE06 on the channel's crystal in our DFT code (8 atoms): 44 s on 16 vCPUs (Intel Xeon).", "melt, quench and vibrations of the glass with PET-MAD, 6 runs (126 atoms): 2,616 to 4,400 s each on 4 vCPUs (AMD EPYC).", "r²SCAN relaxation of the glass in our DFT code, 6 runs (126 atoms): 61 to 354 s each on 16 vCPUs (AMD EPYC, Intel Xeon).", "levels of the glass in our DFT code, once with HSE06 and twice with dielectric-dependent PBE0, 6 runs (126 atoms): 252 to 393 s each on 16 vCPUs (AMD EPYC, Intel Xeon).", "melt and quench of the insulator on the channel with PET-MAD, 10 runs (272 atoms): 838 to 3,652 s each on 16 vCPUs (AMD EPYC, Intel Xeon).", "r²SCAN relaxation of the stack in our DFT code, 10 runs (272 atoms): 237 to 518 s each on 16 vCPUs (AMD EPYC, Intel Xeon)."]}